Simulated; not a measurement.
{"formula": "Y5Si3", "space_group": "P6_3/mcm", "property": "surface energy and work function", "of": {"face": "(1 0 -1 1)", "terminations": ["2 Y, with Si at 0.69 Å beneath it as cut", "Si, with Y at 0.11 Å beneath it as cut"]}, "method": {"name": "r²SCAN on a slab", "program": "dft", "known_error": "In our r²SCAN tests, work functions were 0.2 eV too low on average and up to 0.7 (37 faces of 16 crystals), and five elements' mean surface energies within 21% of measurement; compounds' are untested."}, "notes": ["The surface stress is rough: in our test on one face of a metal, it went from 0.8 to 1.9 N/m with the mesh and the thickness.", "The cut breaks 20.7 Y–Si (2.91 to 3.44 Å) and 14.6 Y–Y (3.20 to 3.64 Å) bonds per nm², for the two new faces together.", "The slab's two sides differ, so its energy and stress are their means, and any pair of numbers is in the order of the terminations.", "The slab is bare and stoichiometric. A learned potential (PET-OMat) chose its cut and starting positions, from which r²SCAN relaxed it, with its middle held. A reconstruction may have been missed, and no other thickness was tried."], "caution": "The crystal's structure or ground state is in some doubt; see the notes after the results.", "structure": {"cell": {"a": 8.455, "c": 6.401}, "sites": [["Y", "4d", "1/3", "2/3", 0], ["Y", "6g", 0.2435, 0, 0.25], ["Si", "6g", 0.6062, 0, 0.25]], "relaxed_in": "r²SCAN", "starting_structure": "a calculated one from the Materials Project", "slab": {"atoms": 48, "thickness_A": 14.5, "surface_cell": {"a": 8.45, "b": 10.6, "gamma": 66.5}}}, "values": {"mean_surface_energy_J_per_m2": 1.38, "work_function_eV": [2.88, 3.09], "mean_tensile_surface_stress_averaged_over_directions_N_per_m": 0.8, "outer_atoms_move_out_from_slab_middle_A": [{"Y": -0.27}, {"Si": -0.68}]}, "measured": ["Measured on Y5Si3 (P63/mcm): work function 3.5 eV."], "ground_state": {"method": "r²SCAN", "program": "dft", "energy_above_hull_meV_per_atom": 0, "magnetic_order": "none"}, "notes_on_the_results": {"notes": ["Relaxing forms new Si–Si bonds of 2.55 Å.", "Another cut of this face gives 1.39 J/m².", "The remaining notes are on the crystal's structure and ground state.", "Learned potentials relaxed some other structures of this formula and put them higher, and DFT didn't calculate them, so one may still be lower."]}, "run_times": {"this_property": ["The learned potential PET-OMat, first guess at the structure, which DFT may not use (16 atoms): 9 s on 4 vCPUs (Intel Xeon).", "The learned potential PET-OMat, screening and relaxations of candidate slabs, 3 runs (at most 112 atoms): from 69 s (1 face) to 5.2 min (12 faces) on 16 vCPUs (AMD EPYC), summing to 7.7 min.", "r²SCAN relaxation in a fixed cell, 5 runs (cell with vacuum): from 96 s (32 atoms, 25 k-points, 5 steps) to 18 min (48 atoms, 20 k-points, 7 steps) on 16 vCPUs, summing to 38 min.", "r²SCAN single point, 8 runs: from 11 s (16 atoms, 539 k-points) to 4.2 min (48 atoms, 42 k-points, cell with vacuum) on 16 vCPUs, summing to 12 min.", "Together these used 15 vCPU-hours.", "These runs were for 5 cuts of its faces together."]}}